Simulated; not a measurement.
{"fragment": "cyclo[CH(O)CHCHCHCH]", "formula": "C5H5O", "face": "Mo(110)", "about": "Part of a network of reactions for the thermal atomic layer deposition of Mo on itself. The slab was cut from the crystal at rev-vdW-DF2's lattice (a = 3.149 Å), and is 6.7 Å thick, with its lowest 50% of atoms held. In rev-vdW-DF2's tests of this slab with Cl, CO and an adatom, a finer k-mesh than the energies' moved an energy of adsorption by up to 0.03 eV (1.5%), a wider cell (where the site was the same) by 0.02 eV (0.8%), and more held layers by 0.02 eV (0.9%), where the percentages are of those energies' mean size. ", "method": "Plane-wave PAW DFT. rev-vdW-DF2 made the structures and vibrations, from starts that learned potentials proposed, and r²SCAN+rVV10, optB88-vdW and RPBE are single points on those structures. optB88-vdW is close kin to rev-vdW-DF2, so their agreement shows little, and RPBE has no dispersion, so it binds large fragments too weakly. A star marks what is adsorbed. Each fragment is alone in its cell on a clean face, where a film that grows is crowded and rough. Energies are electronic, with no zero-point energy unless they say so. The slab is Mo64, with its lowest 32 atoms held, in a cell of 1.12 nm² by 22.5 Å, with a dipole correction. Its k-mesh is 2×2 shifted for structures and 3×3 for energies, which are extrapolated from a Gaussian smearing of 0.2 eV. Each energy had a search for lower electronic states. rev-vdW-DF2's also tested for a magnet, and the other methods have spin only where it found one. Free molecules and solids were relaxed in rev-vdW-DF2 too, in cells and meshes of their own, and each method has one cutoff for them and the slab. Atoms count as bonded within 1.22 times the sum of their covalent radii plus 0.1 Å, and hollows of different stacking aren't told apart. Wavenumbers are with the slab held still, so by the reduced mass the stretch of a bond to one of its atoms is too low, by up to about half where that atom is much the lighter.", "search": "The learned potential PET-MAD relaxed 112 starts, which were made by docking it at random sites. It then tried 96 changes to the lowest. Another learned potential relaxed 144 more starts. DFT relaxed 5 of the proposed structures.", "known_errors": ["Against 9 binding energies of H, O and small molecules on Ru, Rh and Ir, derived from measurements, the mean absolute error was 0.33 eV (29% of the mean size) in rev-vdW-DF2, 0.49 (43%) in r²SCAN+rVV10, 0.33 (29%) in optB88-vdW and 0.29 (25%) in RPBE. In rev-vdW-DF2, all of them were too strong. RPBE's error is mostly that of NH₃ and two alkanes, which it binds too weakly or not at all. In rev-vdW-DF2, 7 differences between them of over 0.2 eV (0.61 on average) were 25% off, and 100% had the right sign. So rev-vdW-DF2 missed our pass mark (0.2 eV and 25%, with differences under 50% off and 85% right in sign). Trends between faces are barely tested. No measured case had a halogen, a precursor or a large ligand, or was on Mo or a compound.", "A random 75 early fragments were searched again, about three times as hard and from another seed. In rev-vdW-DF2 that found a state over 0.1 eV lower (3% of a mean formation energy) in 6 of them, by at most 0.8 eV. The larger ones among them had had about 50 to 65 starts on PET-MAD, where later ones have 112."], "first_starts_that_became_something_else_on_PET-MAD": {"cyclo[C(O)CHCHCHCH]* + H*": 17, "CHCHCHCHCO* + H*": 8, "CHCHCHCH* + CO* + H*": 4, "[C]1[C][CH]2[O][CH]2[CH]1* + 2 H*": 2, "others": 5}, "formation_energy_eV": {"reaction": "H2O(g) + 5 CH4(g) → cyclo[CH(O)CHCHCHCH]* + 8.5 H2(g)", "rev-vdW-DF2": 3.32, "r²SCAN+rVV10": 3.85, "optB88-vdW": 3.36, "RPBE": 5.57, "range": "2.25 eV, 56% of their mean size (0.53 eV without RPBE)", "signs": "agree"}, "in_rev-vdW-DF2": {"bonded": "O to 2 Mo; C to 1 Mo (×2); C to 3 Mo; C to 2 Mo", "bonds_to_the_slab_Å": {"O1–Mo(s)": [2.11, 2.12], "C4–Mo(s)": [2.2], "C6–Mo(s)": [2.38, 2.56, 2.69], "C8–Mo(s)": [2.15], "C10–Mo(s)": [2.36, 2.53]}, "own_bonds_Å": {"O1–C2": 1.46, "C2–C4": 1.52, "C4–C6": 1.48, "C6–C8": 1.49, "C2–C10": 1.54, "C8–C10": 1.48}, "bader_charge_e": -1.53, "bader_charges_e": {"O1": -1.07, "C2": 0.44, "C4": -0.23, "C6": -0.29, "C8": -0.23, "C10": -0.3}, "work_function_eV": {"clean": 4.84, "with_it": 4.25}, "d_band_centre_of_the_bonded_atoms_when_clean_eV": -0.21, "largest_move_of_a_slab_atom_Å": 0.14, "wavenumbers_cm-1": "99 127 206 269 321 387 431 484 550 565 663 678 729 766 839 857 898 915 923 932 1003 1019 1163 1185 1200 1245 1258 1270 2827 2893 3034 3044 3059", "poses_and_their_eV_above_it_on_the_structures_mesh": [["O to 2 Mo; C to 1 Mo (×2); C to 3 Mo; C to 2 Mo", 0.0], ["O to 2 Mo; C to 1 Mo (×2); C to 2 Mo (×2)", 0.0], ["O to 2 Mo; C to 2 Mo (×2); C to 1 Mo (×2)", 0.14], ["O to 3 Mo; C to 1 Mo (×2); C to 2 Mo (×3)", 0.23]], "structure_Å": "O1 0.00 0.00 1.69; C2 0.39 -1.16 2.49; H3 0.28 -0.84 3.55; C4 -0.39 -2.42 2.18; H5 -1.29 -2.63 2.76; C6 0.59 -3.50 1.95; H7 0.36 -4.53 2.30; C8 1.97 -2.99 2.19; H9 2.66 -3.52 2.85; C10 1.85 -1.52 2.17; H11 2.63 -0.94 2.69; Mo(s) -1.36 0.01 0.08; Mo(s) 1.42 -0.08 0.13; Mo(s) -0.50 -2.69 0.00; Mo(s) 0.50 -5.19 0.03; Mo(s) 2.32 -2.57 0.11"}, "run_times": ["a search for a fragment's poses with the learned potential PET-MAD (75 atoms): 327 s on 16 vCPUs (AMD EPYC).", "relaxations with a learned potential, and not DFT (75 atoms): 19 s on one shared H100.", "rev-vdW-DF2 relaxation of a slab, 6 runs (64 to 75 atoms): 29 to 183 s each on 16 vCPUs (AMD EPYC, Intel Xeon).", "rev-vdW-DF2 single point on a slab, with a search for lower electronic states, 3 runs (64 to 75 atoms): 19 to 423 s each on 16 vCPUs (AMD EPYC).", "r²SCAN+rVV10 single point on a slab, with a search for lower electronic states, 2 runs (64 to 75 atoms): 123 to 191 s each on 16 vCPUs (AMD EPYC).", "optB88-vdW single point on a slab, with a search for lower electronic states, 2 runs (64 to 75 atoms): 37 to 74 s each on 16 vCPUs (AMD EPYC).", "RPBE single point on a slab, with a search for lower electronic states, 2 runs (64 to 75 atoms): 32 to 61 s each on 16 vCPUs (AMD EPYC).", "rev-vdW-DF2 force constants of an adsorbate by finite differences in the DFT code, 2 runs (75 atoms): 631 to 734 s each on 16 vCPUs (AMD EPYC)."]}